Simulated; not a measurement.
{"formula": "BaSm2Sc2O7", "space_group": "P4_2/mnm", "property": "band gap under pressure", "method": {"name": "r²SCAN, from cells of slightly less and more volume with the shape and atoms relaxed, at 0 K", "program": "our DFT code", "known_error": "In our tests of r²SCAN on nine mostly stiff crystals without moments, the gap's dE/d ln V was on average 1.0 eV from the measured one and its dE/dP 7 meV per GPa, though a soft crystal's error per GPa can be many times that; none of those tests used our PAW files with 4f in the core."}, "notes": ["With 4f held in the core, the band edges are those of the other electrons, and the real crystal may have a 4f level between them.", "The remaining notes are on the crystal's structure and ground state.", "Sm is calculated as trivalent, with its 4f electrons held in the core, so their moment and levels are left out. Its PAW file is pslibrary's, regenerated with an added f projector that was set by agreement with VASP.", "Sm's empty 4f level may really lie below the conduction band, and narrow the gap.", "The gap in r²SCAN is usually too narrow, unless a real 4f level lies inside it."], "structure": {"cell": {"a": 5.786, "c": 20.087}, "sites": [["Ba", "4f", 0.2391, 0.2391, 0], ["Sm", "8j", 0.2221, 0.2221, 0.1847], ["Sc", "8j", 0.2416, 0.2416, 0.3968], ["O", "4e", 0, 0, 0.0946], ["O", "4e", 0, 0, 0.3682], ["O", "4g", 0.2855, 0.7145, 0], ["O", "8h", 0, 0.5, 0.1157], ["O", "8j", 0.3177, 0.3177, 0.289]], "relaxed_in": "r²SCAN", "starting_structure": "a calculated one from the Materials Project"}, "values": {"gap_slope_with_pressure_meV_per_GPa": 12.1, "gap_slope_with_log_volume_eV": -1.8, "least_direct_gap_slope_with_log_volume_eV": -2.04, "hydrostatic_bulk_modulus_GPa": 149}, "ground_state": {"method": "r²SCAN", "program": "our DFT code", "energy_above_hull_meV_per_atom": 0, "band_gap_eV": 4.09, "magnetic_order_without_4f_moments": "none"}, "notes_on_the_results": {"notes": ["With 2% less and more volume (steps of 0.02 in ln V), and the shape and atoms relaxed, the pressure changes by +3.12 and −2.84 GPa, which is a bulk modulus of 149 GPa. Each 1% of volume changes a by 0.34% and c by 0.32%.", "The r²SCAN gap changes by +35 meV when squeezed and by −37 meV when stretched, so dE/d ln V is −1.80 eV and dE/dP is 12.1 meV per GPa.", "The least direct gap changes by +40 meV when squeezed and by −42 meV when stretched, so its dE/d ln V is −2.04 eV and its dE/dP is 13.7 meV per GPa."]}, "run_times": {"this_property": ["Our DFT code, r²SCAN relaxation in a fixed cell, 5 runs (48 atoms, 64 k-points): from 24 s (5 steps) to 38 s (2 steps) on 16 vCPUs, summing to 2.4 min.", "Our DFT code, r²SCAN single point with band energies, 3 runs (48 atoms, 16 k-points, bands at 17 k-points): 23 to 37 s each on 16 vCPUs (Intel Xeon), summing to 84 s.", "Together these used 61 vCPU-minutes."]}}